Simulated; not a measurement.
{"formula": "Ag2TaF8", "space_group": "C2/m", "property": "electric field gradients and quadrupole couplings", "method": {"name": "r²SCAN+rVV10", "program": "dft", "known_error": "In our tests on 74 crystals, none a known magnet or with a U, 83 quadrupole couplings lay typically 10% from the measured ones, but small ones can be far off, and in four salts with nearly degenerate d orbitals Fe's Mössbauer splittings were mostly 1.6 to 3 times too large."}, "notes": ["The gradients are for atoms at rest. Vzz is the tensor's principal value of largest size. A coupling is the size of eQVzz/h, for the isotope's tabulated quadrupole moment Q (Stone, IAEA, INDC(NDS)-0833, 2021). A site's number counts its element's sites in the structure's order.", "Spin–orbit coupling is left out, which can move the gradients at and beside Ta. In our tests it moved some heavy elements' by next to nothing, and Bi's in Bi₂Se₃ by over half.", "The gradients are those of the magnetic state, whose order, uneven filling of the orbitals or slight distortion can give a site a gradient or an asymmetry that the structure's symmetry forbids. Where it makes a site's atoms differ, the largest is given. An NQR line leaves out the hyperfine field of that order, which would split it.", "The remaining notes are on the crystal's structure and ground state.", "Without a U, r²SCAN+rVV10 can turn an insulating oxide or halide with moments into a metal.", "r²SCAN+rVV10 can give a metal moments that are too large, or that the real one lacks, and can choose the wrong order."], "caution": "Some of these results are doubtful; see the notes after them.", "values": {"sites": {"Ag": {"Vzz_1e21_V_per_m2": 8.05, "asymmetry": 0.87}, "Ta": {"Vzz_1e21_V_per_m2": 9.8, "asymmetry": 0.24, "Vzz_axis": "at 54° to its shortest bond (to F)", "isotope": "181Ta", "quadrupole_coupling_size_MHz": 751, "highest_NQR_line_MHz": 160}, "F1": {"Vzz_1e21_V_per_m2": 6.37, "asymmetry": 0.06}, "F2": {"Vzz_1e21_V_per_m2": -10.7, "asymmetry": 0.97}, "F3": {"Vzz_1e21_V_per_m2": 4.99, "asymmetry": 0.36}}}, "structure": {"cell": {"a": 9.529, "b": 7.672, "c": 4.452, "beta": 104.98}, "sites": [["Ag", "4i", 0.3638, 0, 0.6791], ["Ta", "2a", 0, 0, 0], ["F", "4i", 0.1257, 0, 0.7311], ["F", "4i", 0.3922, 0, 0.1993], ["F", "8j", 0.1191, 0.1776, 0.2368]], "relaxed_in": "r²SCAN+rVV10", "starting_structure": "a calculated one from the Alexandria database"}, "ground_state": {"method": "r²SCAN+rVV10", "program": "dft", "energy_above_hull_meV_per_atom": 41, "magnetic_order": "ferromagnetic", "kind_of_order_is_decided_in_this_method": false}, "notes_on_the_results": {"notes": ["By Löwdin's projections, Ta's d orbitals hold 2.52 electrons, and dxy + dx²−y² − (dxz + dyz)/2 − dz² is +0.02, with z along the axis of Vzz. These counts move charge from anions to cations, so they compare only between sites with like neighbours, and to about 0.03 electron. A positive imbalance makes Vzz more positive, but uneven p orbitals, which aren't counted, often outweigh it.", "At Ag, F1, F2 and F3, a coarser mesh of k-points may change the gradient by up to a quarter, or by 0.04 × 10²¹ V/m² where it is small.", "Where the asymmetry is near 1, Vzz's sign and axis say little.", "The remaining notes are on the crystal's structure and ground state.", "The magnetic order is undecided, since the lowest states are too close to rank with confidence.", "The ground state's Fermi level lies about 0.5 eV below a gap of about 2.8 eV, with 1 hole between them for every 11 atoms."]}, "run_times": {"this_property": ["r²SCAN+rVV10 single point with electric field gradients, 2 runs (11 atoms, spin-polarised): 33 s (640 k-points) and 63 s (1,372 k-points) on 16 vCPUs (AMD EPYC).", "r²SCAN+rVV10 single point (11 atoms, 640 k-points, spin-polarised): 48 s on 16 vCPUs (AMD EPYC).", "Together these used 38 vCPU-minutes."]}}